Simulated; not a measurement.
{"formula": "Bi3GaS6", "space_group": "Cmc2_1", "property": "point defect", "of": {"defect": "Sn on Bi's site", "site": ["Bi", "8b", 0.1861, 0.3959, 0.0706]}, "method": {"name": "HSE06 supercell at one k-point, with the atoms held where r²SCAN+rVV10 left them after a search in PBEsol, and corrected for its size", "program": "VASP 6.6.1, with our DFT code for the band gap and the permittivities, and pydefect 0.10.1 for the correction"}, "notes": ["Only the nearest neighbours are listed, so longer bonds may be left out.", "The remaining notes are on the crystal's structure and ground state.", "Without spin–orbit coupling, the gap in r²SCAN+rVV10 of a compound of Pb, Bi or Po can be far wider than the real one, as it is in PbTe and Bi₂Te₃.", "With spin–orbit coupling a gap in r²SCAN+rVV10 is usually too narrow, so it needn't be nearer the real one than the gap without."], "caution": "Some of these results are doubtful; see the notes after them.", "values": {"host_band_gap_eV": 2.14, "stable_charges": [1, -1], "transition_levels": [{"charges": "+1/-1", "above_valence_band_eV": 1.1, "below_conduction_band_eV": 1.04}]}, "structure": {"cell": {"a": 10.984, "b": 13.597, "c": 6.538}, "sites": [["Bi", "4a", 0, 0.1019, 0], ["Bi", "8b", 0.1861, 0.3959, 0.0706], ["Ga", "4a", 0, 0.3022, 0.6146], ["S", "4a", 0, 0.2798, 0.2744], ["S", "4a", 0, 0.4553, 0.7572], ["S", "8b", 0.1608, 0.028, 0.2877], ["S", "8b", 0.1639, 0.2353, 0.7826]], "relaxed_in": "r²SCAN+rVV10", "starting_structure": "a calculated one from the Alexandria database"}, "ground_state": {"method": "r²SCAN+rVV10", "program": "our DFT code", "energy_above_hull_meV_per_atom": 34, "magnetic_order": "none"}, "notes_on_the_results": {"notes": ["Charges from +1 to −1 were calculated, in a supercell of 60 atoms whose images lie 10.9 Å apart. There, at one mean-value k-point, away from Γ, VASP relaxed ten defect structures with PBEsol, and then, with r²SCAN+rVV10, the best at each charge that the defect held. A relaxation stops, often at its first step in the second functional, once it is predicted to gain under 4 meV more in the first or 8 meV in the second, and that gain is counted. One that runs out of steps may have up to 50 meV left. The size correction (after Kumagai and Oba) uses a static permittivity of 40 to 90 by axis. Of two sites it is on the one that is lowest at a charge of −1, by 0.20 eV in PBEsol. Its other charges were started only there, and on another site its levels may differ.", "VASP then ran HSE06 on three of the defect's structures and on the perfect cell, with the atoms held. Those are the states that were stable in r²SCAN or might become so, and the hybrid hasn't tested any other charge. The valence-band top is the perfect cell's highest level, moved by r²SCAN's step from its k-point to the true top, and the gap of 2.1 eV is HSE06's by our DFT code. These values leave out spin–orbit coupling, which narrows the ground state's gap by 0.51 eV.", "As the Fermi level rises through the gap, the defect's charge goes from +1 to −1. (+1/−1) lies 1.10 eV above the valence-band top and 1.04 eV below the conduction-band bottom. It takes more than one electron at once (negative U), and there the charge 0 lies 0.19 eV higher.", "Counting from the valence-band top, the study from r²SCAN+rVV10's energies, in the same gap, has (+1/−1) at 1.11 eV.", "At a charge of −1, it has 7 S at 2.73 to 3.17 Å, where Bi had 7 S at 2.71 to 3.12 Å. At a charge of +1, it has 6 S at 2.54 to 2.72 Å, where Bi had 7 S at 2.71 to 3.12 Å (of which 1 S is now 3.66 Å away), and lies 0.3 Å off the site."], "on_the_method": {"known_error": "Twenty donors' levels were 0.13 eV from measured ones on average, but the eight deeper than 0.1 eV were 0.3 off and the worst 1.2."}}, "run_times": {"this_property": ["Our DFT code, r²SCAN single point, 2 runs (20 atoms): 16 s (24 k-points) and 53 s (90 k-points) on 4 vCPUs (AMD EPYC).", "Our DFT code, r²SCAN single point with band energies, 2 runs (20 atoms, 24 k-points): 20 s (bands at 36 k-points) and 21 s (bands at 50 k-points) on 16 vCPUs (AMD EPYC).", "Our DFT code, r²SCAN single point with band energies (20 atoms, 24 k-points, bands at 7 k-points): 23 s on 4 vCPUs (AMD EPYC).", "Our DFT code, HSE06 single point with band energies (20 atoms, 36 k-points, bands at 6 k-points): 2.6 min on 32 vCPUs (Intel Xeon).", "Our DFT code, r²SCAN single point with band energies (20 atoms, 54 k-points, bands at 4 k-points): 37 s on 4 vCPUs (Intel Xeon).", "Our DFT code, r²SCAN DFPT Γ-point phonons, permittivity and Born charges with their ground state (20 atoms, 36 k-points, further k-points of its own for the field's response): 2.5 min on 16 vCPUs (Intel Xeon).", "Our DFT code, r²SCAN DFPT Γ-point phonons with their ground state (20 atoms, 120 k-points): 8.0 min on 16 vCPUs (Intel Xeon).", "pydefect, finite-size charge corrections, 11 runs: 2 to 3 s each on 4 vCPUs, summing to 23 s.", "Its runs, timed or not, include those on the perfect crystal, and the semilocal search for the defect's structures."]}}